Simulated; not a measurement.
{"molecule": "SnMe(CF3)", "what": "The cross section and rate for the ionisation of methyl(trifluoromethyl)tin by electrons, with its polarisability, in the gas", "formula": "C2H3F3Sn", "ligands": {"Me": "methyl", "CF3": "trifluoromethyl"}, "about": "Each species is calculated as one molecule in vacuum, in its lowest form found. Molecules are chosen to fill series, and some have never been made.", "series": ["The ions of MMe(CF3), in the gas", "The ions of SnMeX, in the gas", "The ions of SnMeₙ(CF3), in the gas"], "method": {"structure": "The lowest form found of the neutral, a singlet, from starts that the learned potential OrbMol-v2 proposed. It was relaxed in ωB97X-D3(BJ), in PySCF.", "cross_section": "The binary-encounter-Bethe (BEB) model of Kim and Rudd (Phys. Rev. A 50, 3954), a formula with no fitted constant, on the binding and kinetic energies of Hartree–Fock orbitals from PySCF 2.15.1. Those are in def2-TZVP. The level with the largest share (93%) of the orbital that ωB97X-D3(BJ)'s ion lacks is moved to ωB97M-V's vertical ionisation energy, as is any that lies above that, and the others keep Hartree–Fock's energies, which are often too deep. The rates depend strongly on those levels, so they're rougher than the peak. It's the total over all the ions that a collision gives, but leaves out excitation followed by autoionisation. Orbitals of like energies are listed together. Atoms beyond Ne have that basis uncontracted, and SBKJC core potentials, after Huo and Kim (Chem. Phys. Lett. 319, 576). Ionisation from those cores is left out.", "on_G₀W₀'s_levels": "The same sum, on ωB97X-D3(BJ)'s orbitals in that basis, with their binding energies from PySCF's G₀W₀ (density-fitted, by analytic continuation), and with no level moved. Each estimates a band of the photoelectron spectrum, without spin–orbit coupling, though beyond about 20 eV a real band often breaks up into satellites. Levels that DFT puts deeper than 40 eV only keep DFT's energies, and are marked so. A level's make-up is Löwdin's, in the free atoms' orbitals.", "dipole_and_polarisability": "ωB97M-V without its VV10 term, in PySCF, with all electrons in x2c-TZVPPall and diffuse functions. The polarisability is the electronic part alone, from the dipole in small static fields."}, "checks_against_measurements": ["On 13 measured peak cross sections of main-group molecules (etchants, CO2 and halides of Si, Ga, Ge and Sn), BEB on Hartree–Fock's levels is off by a mean of 1.54 Å² (20.6%), and it misses the limits that were set beforehand (20% in values, 50% in their differences, and 85% of those with the right sign). Its mean signed error is -9.8%, and its largest is 3.71 Å². Its differences between related molecules are 38% off, and 10 of the 11 that are clearly not zero have the right sign. On those 13, BEB on G₀W₀'s levels is off by 22.7%, and misses the limits too. On 7 more (alcohols, oxides of nitrogen and C2H2), which are too few to judge, the two are off by 12.5% and 20.6%, or 16.1% and 19.5% with a rough value for SiMe4.", "The rates, and the cross sections away from the peak, aren't checked.", "On 240 measured photoelectron bands up to 20 eV, of 50 small closed-shell molecules with no metal (matched in order), G₀W₀ is off by a mean of 0.24 eV (1.6%) and at most 1.0 eV, which passes the limit of 3% that was set beforehand. On 58 measured first bands of closed shells, many with heavy atoms, G₀W₀ is off by a mean of 0.15 eV (1.3%) and at most 0.5 eV, which passes the limit of 3% that was set beforehand. Radicals' aren't checked.", "On 16 measured polarisabilities (of hydrides, halides, three metallocenes and OsO4), ωB97M-V is off by a mean of 0.31 Å³ (3.6%), which passes the limit of 6% that was set beforehand, as do its trends. It had no case like this one, so this counts as unchecked."], "vertical_ionisation_energy_eV": {"ωB97M-V": 8.97, "PBE0-D3(BJ)": 8.85, "r²SCAN-D4": 8.75, "B2GP-PLYP-D3(BJ)": 9.02, "CCSD(T)": 9.1}, "Hartree–Fock_orbitals_[binding_eV,kinetic_eV,electrons]": [[9.1, 19.3, 2, "moved to the ionisation energy"], [11.4, 42.1, 2], [15.3, 25.9, 4], [15.9, 31.9, 2], [17.0, 93.8, 2], [17.4, 90.3, 4], [18.6, 84.5, 4], [21.3, 60.7, 2], [21.4, 75.3, 4], [25.3, 64.1, 2], [25.7, 45.2, 2], [43.6, 105.6, 4], [46.0, 92.1, 2], [305.3, 435.9, 2], [311.7, 436.5, 2], [716.0, 1013.4, 6]], "BEB_cross_section_Å²": {"10 eV": 0.235, "12 eV": 0.737, "15 eV": 1.55, "20 eV": 3.38, "30 eV": 6.67, "50 eV": 9.69, "70 eV": 10.6, "100 eV": 10.6, "200 eV": 8.92, "500 eV": 5.52, "1000 eV": 3.43}, "its_peak": {"eV": 85, "Å²": 10.7}, "BEB_rate_coefficient_for_Maxwellian_electrons_m³_per_s": {"kT = 2 eV": {"value": 3.5e-16, "with_the_methods'_highest_and_lowest_ionisation_energies": [3.2e-16, 4e-16]}, "kT = 3 eV": {"value": 2.4e-15, "with_the_methods'_highest_and_lowest_ionisation_energies": [2.2e-15, 2.6e-15]}, "kT = 5 eV": {"value": 1.4e-14, "with_the_methods'_highest_and_lowest_ionisation_energies": [1.3e-14, 1.4e-14]}, "kT = 10 eV": {"value": 6.9e-14, "with_the_methods'_highest_and_lowest_ionisation_energies": [6.8e-14, 7.1e-14]}}, "on_G₀W₀'s_levels": {"G₀W₀_levels_[binding_eV,kinetic_eV,electrons,make-up]": [[9.1, 24.4, 2, "41% Sn 5p, 23% Sn 5s"], [10.6, 45.9, 2, "44% C 2p, 22% F 2p"], [14.4, 41.0, 2, "45% C 2p, 29% H 1s"], [14.4, 48.1, 2, "40% C 2p, 32% F 2p"], [14.4, 82.3, 2, "80% F 2p"], [14.8, 33.9, 2, "46% Sn 5s, 28% F 2p"], [15.1, 80.7, 4, "83% F 2p"], [16.2, 84.4, 4, "98% F 2p"], [18.7, 50.9, 2, "50% F 2p, 32% C 2p"], [19.2, 77.0, 4, "76% F 2p"], [22.5, 77.7, 2, "52% F 2p, 23% C 2s"], [22.6, 35.5, 2, "48% C 2s, 34% H 1s"], [37.2, 106.1, 4, "84% F 2s"], [39.6, 90.5, 2, "70% F 2s"], [279.3, 435.5, 2, "99% C 1s", "DFT's"], [285.2, 436.0, 2, "100% C 1s", "DFT's"], [674.2, 1012.8, 6, "100% F 1s", "DFT's"]], "BEB_cross_section_Å²": {"10 eV": 0.177, "12 eV": 0.699, "15 eV": 1.55, "20 eV": 3.84, "30 eV": 7.57, "50 eV": 10.9, "70 eV": 11.9, "100 eV": 12.0, "200 eV": 10.0, "500 eV": 6.2, "1000 eV": 3.84}, "its_peak": {"eV": 85, "Å²": 12.1}, "BEB_rate_coefficient_for_Maxwellian_electrons_m³_per_s": {"kT = 2 eV": 3.3e-16, "kT = 3 eV": 2.4e-15, "kT = 5 eV": 1.5e-14, "kT = 10 eV": 7.7e-14}, "agreement": "Its first level, at 9.09 eV, is 1% above ωB97M-V's vertical ionisation energy. Its peak is 12% above that on Hartree–Fock's levels, and its rate at kT = 3 eV is 3% above theirs."}, "in_ωB97M-V": {"dipole_moment_D": 3.19, "mean_polarisability_Å³": 10.8}, "atoms_in_ωB97X-D3(BJ)_Å": "Sn 0.000 0.000 0.000; C 1.725 -1.265 0.307; H 2.620 -0.735 -0.034; H 1.629 -2.164 -0.309; H 1.853 -1.552 1.351; F -0.388 0.831 -2.945; C 0.422 0.021 -2.217; F 0.271 -1.228 -2.747; F 1.694 0.405 -2.512", "run_times": ["ωB97X-D3(BJ) relaxations of a neutral species, with its vibrations, and its single points in four functionals and with spin–orbit coupling, and its ions at that structure, its Hartree–Fock orbitals and its dipole in small fields, in PySCF (9 atoms): 413 s on 8 vCPUs (Intel Xeon).", "ωB97X-D3(BJ) single points of a neutral and its cation, with the neutral's Hartree–Fock orbitals and G0W0 levels, in PySCF (9 atoms): 77 s on 4 vCPUs (Intel Xeon)."]}